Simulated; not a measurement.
{"what": "The passage of one Ir atom through monolayer 1H-WS₂ with a vacancy of one W and all its six S neighbours.", "series": ["Metals through monolayer 1H-WS₂ with a vacancy of one W and all its six S neighbours (the metal changes)", "Ir through openings in monolayer 1H-WS₂ (the opening changes)"], "method": "Plane-wave PAW DFT in our DFT code, with a smooth cutoff about 570 eV, Gaussian smearing of 0.01 eV, a dipole correction and a search for lower electronic states at each minimum and top. Structures, and every value that names no other method, are from r²SCAN+rVV10 on Γ alone, at its own lattice constant. The values of HSE06+rVV10, rev-vdW-DF2, RPBE are single points at those structures, and not their own minima or saddles. HSE06's rVV10 has our DFT code's own fitted damping. RPBE has no dispersion. Each value under energies includes the change that r²SCAN+rVV10 gave on a Γ-centred 3×3 k-mesh. The periodic cell is neutral, with one guest, and the sheet free-standing, with no substrate, metal film or field. Energies are static, with no zero-point or thermal terms, and with collinear spin and no spin–orbit coupling.", "search": "The learned potential PET-MAD-S 1.6 proposed the structures: it dropped the atom on up to ten spots of each face (or of one, where they're alike) and put it at 16 random places in the sheet, all within 3.8 Å of the defect's middle. The minima and tops given here were then relaxed in r²SCAN+rVV10, with every atom free and the cell fixed, the tops by a climbing elastic band. The atom was also dropped into the widest channel in r²SCAN+rVV10 itself. The path is the lowest over all those hops, which may be joined through copies by symmetry. Hops that looked far lower than the highest weren't climbed. No path was tried on which the atom stays behind in place of one of the sheet's, so a lower route may exist.", "lab_check": "The barriers are unchecked, as we found no measured one for a metal's passage through a known opening. Against related measurements, mostly on supported sheets or bulk crystals, r²SCAN+rVV10 missed two of our marks. Taking a top under the free atom's energy plus 0.3 eV as passable, it gave 4 of 5 reported outcomes (3 of them inferred with DFT's help), but not the only one that was blocked, Au at bilayer silica. For K on graphene it gave a binding 46% (0.46 eV) stronger, and a height just over 7% lower, than those on graphite, against marks of 25% and 7%. It met our marks on 6 bond lengths in graphene's holes (1.2% off on average; 4 are EXAFS fits of N-doped carbon powders) and on adatoms' sites and magnetism (5 of 6 right, but not Co's site).", "known_errors": "The search can miss a lower path or minimum. A second one, with other random starts and twice the effort, moved 5 of 58 random cases' barriers by over 0.1 eV: one down by 0.4 eV (53%), and four up by 8 to 14%. Another learned potential led DFT to a barrier over 0.1 eV lower in 2 of 27 (by 4 to 5%), and to such a deeper minimum in 1 of 28 (by 7% of its binding). Cells about twice as large moved 10 barriers by 0.05 eV on average (1.5% of their mean, but 45% of the smallest), and their binding energies by up to 7%, though the cases that depend most on the k-mesh weren't among them. In 4 cases VASP, on the same structures, differed by up to 0.02 eV in the barrier (at most 8%) and up to 0.13 eV in the binding energy (29% of that one).", "definitions": "A minimum counts if the guest has pulled none of the sheet's atoms from its place and lies within 4.6 Å of the defect's axis, or else only where no other was found. A landing is the lowest such one that an atom dropped from that side relaxed into, which can lie within the sheet, or at which the proposed paths stopped at over 2.1 Å from the middle on that side, if the way from there has the same top. A barrier is the path's top over that landing, so it leaves out the energy to get away again afterwards. The binding energy is the free atom's and the empty sheet's, less that of the deepest minimum that counts, which needn't lie on the path. A height is over the sheet's middle plane, as that lies about the atom. The solid metal is fcc Ir.", "empty_sheet": {"cell": "W26S48", "unstrained_lattice_constant_A": 3.17, "faces_are_alike": true, "widest_straight_channel_radius_to_the_nuclei_A": 3.11, "cell_moment_muB": {"r²SCAN+rVV10": 4.0, "HSE06+rVV10": 4.0, "rev-vdW-DF2": 2.0, "RPBE": 4.0}, "highest_filled_and_lowest_empty_level_from_the_upper_vacuum_eV": {"r²SCAN+rVV10": [-5.6, -5.21], "HSE06+rVV10": [-5.9, -5.0]}, "about": "This is the lowest form that was found from starts near the plain cut. One whose atoms have hopped to other sites could be lower.", "largest_move_as_the_opening_relaxed_A": 0.34}, "free_atom_moment_muB": {"r²SCAN+rVV10": 3.0, "HSE06+rVV10": 3.0, "rev-vdW-DF2": 3.0, "RPBE": 3.0}, "outcome": "From above the atom relaxes as far as it does from below, so no barrier was found on the way in. What holds it back is the depth of its minimum. In r²SCAN+rVV10 the opening holds the atom 6.1 eV more tightly than the perfect sheet does, so getting away costs more than passing.", "energies": {"barrier_from_above_eV": {"r²SCAN+rVV10": 0.0}, "binding_energy_eV": {"r²SCAN+rVV10": 8.94, "HSE06+rVV10": 8.6, "rev-vdW-DF2": 9.26, "RPBE": 8.18}, "deepest_minimum_over_the_solid_metal_eV": {"r²SCAN+rVV10": -1.35}, "deepest_minimum_over_an_adatom_on_the_perfect_sheet_eV": {"r²SCAN+rVV10": -6.13, "HSE06+rVV10": -5.92, "rev-vdW-DF2": -6.18, "RPBE": -6.13}}, "agreement": {"binding_energy": "The 4 functionals span 1.08 eV (12% of r²SCAN+rVV10's value), and agree on the sign."}, "landing_from_above": {"height_A": -0.01, "nearest_neighbours_A": {"W": [2.48, 2.49, 3.08, 3.1]}, "guest_hirshfeld_moment_muB": 0.0, "guest_bader_charge_e": -0.82, "largest_move_of_a_sheet_atom_A": 0.34, "cell_moment_muB": {"r²SCAN+rVV10": 1.0, "HSE06+rVV10": 1.0, "rev-vdW-DF2": 1.0, "RPBE": 1.0}, "highest_filled_and_lowest_empty_level_from_the_upper_vacuum_eV": {"r²SCAN+rVV10": [-5.76, -5.53], "HSE06+rVV10": [-6.05, -5.41]}}, "structures": {"about": "Cartesian positions in Å, from r²SCAN+rVV10, of the guest and of 24 of the sheet's atoms about its way.", "cell": [[14.265, 8.236, 0.0], [-14.265, 8.236, 0.0], [0.0, 0.0, 17.0]], "empty": ["W 3.11 -0.20 0.00", "S 4.69 -0.93 1.57", "S 4.69 -0.93 -1.57", "S -2.88 1.66 1.50", "S -2.88 1.66 -1.50", "W -1.35 2.82 0.00", "S -1.54 4.54 1.58", "S -1.54 4.54 -1.58", "W 1.37 2.82 0.00", "S 2.90 1.68 1.51", "S 2.90 1.68 -1.51", "S 1.55 4.55 1.58", "S 1.55 4.55 -1.58", "W -1.76 -2.60 0.00", "S -0.01 -3.35 1.51", "S -0.01 -3.35 -1.51", "W 1.73 -2.59 0.00", "S 3.15 -3.60 1.57", "S 3.15 -3.60 -1.57", "S -3.16 -3.61 1.58", "S -3.16 -3.61 -1.58", "S -4.70 -0.94 1.58", "S -4.70 -0.94 -1.58", "W -3.11 -0.24 0.00"], "landing_from_above": ["Ir -0.48 -0.27 -0.01", "W 2.97 -0.11 0.00", "S 4.61 -0.88 1.55", "S 4.61 -0.88 -1.55", "S -3.04 1.80 1.56", "S -3.03 1.80 -1.56", "W -1.42 2.67 0.00", "S -1.56 4.46 1.56", "S -1.56 4.46 -1.56", "W 1.37 2.64 0.00", "S 2.96 1.71 1.52", "S 2.96 1.71 -1.53", "S 1.54 4.44 1.55", "S 1.54 4.44 -1.55", "W -1.43 -2.57 0.01", "S 0.04 -3.53 1.56", "S 0.04 -3.53 -1.56", "W 1.59 -2.58 0.00", "S 3.08 -3.59 1.56", "S 3.08 -3.58 -1.56", "S -3.04 -3.55 1.55", "S -3.04 -3.55 -1.54", "S -4.60 -0.85 1.54", "S -4.60 -0.86 -1.55", "W -2.94 0.05 -0.01"]}, "run_times": ["relaxation with r²SCAN+rVV10 in our DFT code (3 atoms): 5 s on 8 vCPUs (AMD EPYC).", "starting structures, relaxed by the learned potential PET-MAD-S 1.6 (74 atoms): 61 s on 4 vCPUs (AMD EPYC).", "r²SCAN+rVV10 relaxations in our DFT code, with searches for lower electronic states, 22 runs (74 to 75 atoms): 188 to 4,016 s each on 16 vCPUs (AMD EPYC, Intel Xeon).", "a search for resting places and paths, by the learned potential PET-MAD-S 1.6 (75 atoms): 240 s on 8 vCPUs (AMD EPYC).", "single points in our DFT code, with searches for lower electronic states, by r²SCAN+rVV10, rev-vdW-DF2, RPBE, 3 runs (1 to 75 atoms): 139 to 2,136 s each on 16 vCPUs (AMD EPYC).", "HSE06+rVV10 single point in our DFT code, started from r²SCAN+rVV10's, with searches for lower electronic states, 3 runs (1 to 75 atoms): 32 to 95 s each on one H200.", "r²SCAN+rVV10 relaxation of the solid metal in our DFT code (1 atoms): 9 s on 8 vCPUs (AMD EPYC)."]}